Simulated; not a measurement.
{"formula": "Na2MgSi5O12", "space_group": "P2/c", "property": "Seebeck coefficient against doping and temperature", "of": {"carriers": "holes"}, "method": {"name": "Boltzmann equation at a constant relaxation time, on r²SCAN's bands with spin–orbit coupling", "program": "The DFT code and BoltzTraP2 26.3.1", "known_error": "In our only tests with gaps over 1 eV in r²SCAN, on three oxides and TiCoSb, whose gaps reach 2.2 eV, it fell short of all 14 measured coefficients, typically by a third. Our checks add no k-points between the lines that a note describes, so a value can occasionally be off by several times what they show, above all where many bands cross near an edge, as in a supercell."}, "notes": ["Each mass is that of one parabolic band with as many holes and the same conductivity or Seebeck coefficient.", "The values without an axis are for grains of all orientations side by side. In so low a symmetry the axes are the conductivity's principal ones, which are found anew at each doping and temperature.", "While one sign of carrier conducts, the coefficient depends on how the relaxation time changes with energy, and not on its length. The second set of values has scattering in proportion to the density of states, which in doped crystals missed measurements by more, nearly always falling short, and sometimes had the wrong sign.", "Doping only moves the Fermi level in the static crystal's bands, which is crude at 10²¹ per cm³. Phonon drag and polarons are left out, and whether the crystal can be so doped or so heated isn't calculated.", "The remaining notes are on the crystal's structure and ground state.", "The gap in r²SCAN is typically 20 to 30% too narrow, by our tests."], "caution": "Some of these results are doubtful; see the notes after them.", "structure": {"cell": {"a": 5.272, "b": 8.629, "c": 9.236, "beta": 104.62}, "sites": [["Na", "2e", 0, 0.052, 0.25], ["Na", "2f", 0.5, 0.4571, 0.25], ["Mg", "2e", 0, 0.6553, 0.25], ["Si", "2f", 0.5, 0.8469, 0.25], ["Si", "4g", 0.1989, 0.3351, 0.4628], ["Si", "4g", 0.3182, 0.1515, 0.0448], ["O", "4g", 0.0854, 0.2472, 0.0924], ["O", "4g", 0.1929, 0.4942, 0.9018], ["O", "4g", 0.2606, 0.1558, 0.8621], ["O", "4g", 0.3004, 0.307, 0.6439], ["O", "4g", 0.3168, 0.0151, 0.6243], ["O", "4g", 0.3994, 0.2336, 0.3872]], "relaxed_in": "r²SCAN", "starting_structure": "a measured one from the Crystallography Open Database"}, "values": {"net_doping_per_cm3": [1e+18, 1e+19, 1e+20, 1e+21], "seebeck_coefficient_microvolt_per_K": {"300 K": [765, 567, 369, 179], "600 K": [832, 634, 436, 238], "900 K": [862, 663, 465, 266]}, "seebeck_coefficient_with_scattering_by_density_of_states_microvolt_per_K": {"300 K": [727, 529, 332, 152], "600 K": [828, 629, 431, 239], "900 K": [872, 673, 475, 279]}, "seebeck_coefficient_by_axis_microvolt_per_K": {"best conducting": {"300 K": [752, 554, 356, 165], "600 K": [825, 627, 429, 233], "900 K": [857, 659, 460, 262]}, "second": {"300 K": [801, 603, 405, 212], "600 K": [841, 643, 444, 244], "900 K": [856, 658, 459, 259]}, "third": {"300 K": [786, 588, 389, 191], "600 K": [860, 662, 464, 268], "900 K": [910, 711, 513, 317]}}, "conductivity_over_relaxation_time_1e18_per_ohm_m_s": {"300 K": [0.0022, 0.022, 0.22, 1.8], "600 K": [0.0014, 0.014, 0.14, 1.3], "900 K": [0.0011, 0.011, 0.11, 1.0]}, "conductivity_over_relaxation_time_by_axis_1e18_per_ohm_m_s": {"best conducting": {"300 K": [0.0047, 0.047, 0.46, 3.8], "600 K": [0.0027, 0.027, 0.27, 2.5], "900 K": [0.0021, 0.021, 0.21, 2.0]}, "second": {"300 K": [0.0015, 0.015, 0.15, 1.3], "600 K": [0.0011, 0.011, 0.11, 1.1], "900 K": [0.00089, 0.0089, 0.088, 0.85]}, "third": {"300 K": [0.00043, 0.0043, 0.042, 0.39], "600 K": [0.00031, 0.0031, 0.031, 0.3], "900 K": [0.0003, 0.003, 0.03, 0.29]}}, "fermi_level_below_the_valence_band_top_eV": {"300 K": [-0.18, -0.12, -0.06, 0.0], "600 K": [-0.41, -0.29, -0.18, -0.05], "900 K": [-0.66, -0.48, -0.3, -0.11]}, "conductivity_mass_in_electron_masses": {"300 K": [13, 13, 13, 15], "600 K": [21, 21, 21, 22], "900 K": [26, 26, 26, 27]}, "seebeck_mass_in_electron_masses": {"300 K": [8.2, 8.2, 8.2, 8.0], "600 K": [6.9, 6.9, 6.9, 6.7], "900 K": [5.8, 5.8, 5.8, 5.6]}, "highest_power_factor_over_relaxation_time_1e10_W_per_m_K2_s": {"300 K": 5.9, "600 K": 7.2, "900 K": 7.4}, "doping_at_that_power_factor_per_cm3": {"300 K": 9e+20, "600 K": 1e+21, "900 K": 1e+21}, "seebeck_coefficient_at_that_power_factor_microvolt_per_K": {"300 K": 188, "600 K": 238, "900 K": 266}, "gap_of_these_bands_eV": 5.92}, "ground_state": {"method": "r²SCAN", "program": "dft", "energy_above_hull_meV_per_atom": 13, "magnetic_order": "none"}, "notes_on_the_results": {"notes": ["The holes are so heavy that they may hop rather than move in bands, which the calculation assumes.", "The bands have a gap of 5.92 eV, against a gap of 5.92 eV without spin–orbit coupling.", "Within 0.3 eV of their top, the valence bands have maxima at the zone-boundary point k = (0, 0.5, 0) (one valley), at the zone-boundary point k = (0, 0.5, 0) (one valley, 0.04 eV lower) and at the zone-boundary point k = (0, 0.5, 0) (one valley, 0.12 eV lower). Here k is in the reciprocal axes of the conventional cell. Valleys with a barrier of under 15 meV between them count as one. Where two bands cross, the interpolation can make the crossing look like a valley.", "The sums count the calculated bands' states within 1.2 eV of the band edges, with BoltzTraP2's limit on the Fermi function's argument (fd._FD_XMAX) set to 60. For the second set, our script finds the mean squared velocity at each energy in bins of 0.005 meV, on up to eight randomly shifted k-meshes.", "BoltzTraP2 interpolated the bands from 691 k-points that symmetry leaves distinct, and misses further points near the edges by about 1 meV. The crystal's lattice planes lie up to 8.9 Å apart, so each k-point near a band edge was put on a line of 16 across the zone, at right angles to those planes. As a check, the sums were repeated with lines of half as many, and with a Fourier series that is smoother from one line to the next, each time with other random shifts. That changes the given tables of Seebeck coefficients and conductivities by 3% or less, with a coefficient's size taken as at least 86 μV/K and at most 500.", "The highest power factor is sought among the dopings of 10¹⁷ to 10²¹ per cm³ that give the coefficient the carriers' own sign, and leave the Fermi level within 0.5 eV of the gap. At 600 and 900 K it is still rising at one of those limits."]}, "run_times": {"this_property": ["r²SCAN+SOC single point with band energies, 3 runs (40 atoms, 24 k-points): from 36 s (bands at 19 k-points) to 2.0 min (bands at 64 k-points) on 16 vCPUs (Intel Xeon), summing to 4.0 min.", "r²SCAN+SOC single point with band energies, 4 runs (40 atoms, 24 k-points, bands at 152 k-points): 2.7 to 6.8 min each on 16 vCPUs (Intel Xeon), summing to 21 min.", "BoltzTraP2, band interpolation and Boltzmann transport, 3 runs (40 atoms, 17 bands): from 39 s to 44 s (both of those: 691 irreducible k-points) on 4 vCPUs (AMD EPYC), summing to 2.1 min.", "BoltzTraP2, band interpolation and search for valleys (40 atoms, 17 bands, 89 irreducible k-points): 3 s on 4 vCPUs (AMD EPYC).", "Together these used 6.8 vCPU-hours."]}}